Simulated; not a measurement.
{"formula": "Sr14Sn3As12", "space_group": "R3", "property": "surface energy and band edges", "of": {"face": "(1 1 -2 0)", "terminations": ["As, with Sr at 0.49 Å beneath it as cut", "As, with Sr at 0.56 Å beneath it as cut"]}, "method": {"name": "r²SCAN+rVV10 on a slab, with HSE06 for the band edges that are marked so", "program": "dft", "known_error": "In our tests on ten faces, ionisation energies were on average 0.4 eV off in HSE06 and 0.8 in r²SCAN, and up to 1.1 and 1.7 too low (MgO), and seven faces' affinities 0.3 and 0.4 eV off on average, and up to 0.9 and 1.2; the surface energy is untested."}, "notes": ["The band edges given are the crystal's own.", "The surface stress is rough: in our test on one face of a metal, it went from 0.8 to 1.9 N/m with the mesh and the thickness.", "The cut parts a slightly buckled plane of atoms, and a face that ends in the whole plane can have very different values.", "The cut breaks 16.1 Sr–As (3.11 to 3.57 Å), 1.5 Sn–As (2.62 to 2.77 Å) and 0.8 Sr–Sn (3.39 Å) bonds per nm², for the two new faces together.", "The slab's two sides differ, so its energy and stress are their means, and any pair of numbers is in the order of the terminations.", "The slab is bare and stoichiometric. A learned potential (PET-OMat) chose its cut and starting positions, from which r²SCAN+rVV10 relaxed it, with its middle held. A reconstruction may have been missed.", "The values leave out spin–orbit coupling.", "The remaining notes are on the crystal's structure and ground state.", "The gap in r²SCAN+rVV10 is typically 20 to 30% too narrow, by our tests."], "caution": "Some of these results are doubtful; see the notes after them.", "structure": {"cell": {"a": 13.058, "c": 17.267}, "sites": [["Sr", "3a", 0, 0, 0], ["Sr", "3a", 0, 0, 0.2139], ["Sr", "9b", 0.0423, 0.4435, 0.8244], ["Sr", "9b", 0.046, 0.5951, 0.5825], ["Sr", "9b", 0.0476, 0.5972, 0.0881], ["Sr", "9b", 0.0721, 0.4771, 0.3423], ["Sn", "3a", 0, 0, 0.4011], ["Sn", "3a", 0, 0, 0.5653], ["Sn", "3a", 0, 0, 0.792], ["As", "9b", 0.1605, 0.7094, 0.768], ["As", "9b", 0.1671, 0.4629, 0.0086], ["As", "9b", 0.1694, 0.7205, 0.2627], ["As", "9b", 0.1705, 0.4564, 0.5278]], "relaxed_in": "r²SCAN+rVV10", "starting_structure": "a calculated one from the Materials Project", "slab": {"atoms": 87, "thickness_A": 19.6, "surface_cell": {"a": 9.49, "b": 13.76, "gamma": 85.9}}}, "values": {"mean_surface_energy_J_per_m2": 0.93, "ionisation_energy_eV": [3.87, 4.21], "electron_affinity_eV": [2.66, 3.0], "ionisation_energy_hse06_eV": [3.92, 4.3], "electron_affinity_hse06_eV": [2.43, 2.81], "work_function_eV": [3.58, 3.91], "mean_tensile_surface_stress_averaged_over_directions_N_per_m": 0.0, "outer_atoms_move_out_from_slab_middle_A": [{"As": -0.31}, {"As": -0.12}]}, "ground_state": {"method": "r²SCAN+rVV10", "program": "dft", "energy_above_hull_meV_per_atom": 0, "magnetic_order": "none"}, "notes_on_the_results": {"notes": ["The slab has no gap, because its faces have states of their own or charge passes between them. Moments or a larger reconstruction could open a gap and lower the energy.", "HSE06 was run on a mesh that is coarse for a slab with no gap, so its band edges are less sure.", "Another cut of this face, which the learned potential puts about as low or lower, wasn't calculated to the end or failed a check."]}, "run_times": {"this_property": ["The learned potential PET-OMat, first guess at the structure, which DFT may not use (29 atoms): 10 s on 4 vCPUs (AMD EPYC).", "The learned potential PET-OMat, screening and relaxations of candidate slabs, 4 runs (at most 128 atoms): from 2.3 min (1 face) to 4.8 min (13 faces) on 16 vCPUs, summing to 14 min.", "r²SCAN+rVV10 single point, 28 runs: from 12 s (29 atoms, 3×3×3 k-mesh) to 8.3 min (87 atoms, 30 k-points, cell with vacuum) on 16 vCPUs (AMD EPYC), summing to 85 min.", "r²SCAN+rVV10 single point, 2 runs: 78 s (29 atoms, 36 k-points) and 2.8 min (58 atoms, 9 k-points, cell with vacuum) on 4 vCPUs (AMD EPYC).", "r²SCAN+rVV10 single point (174 atoms, 15 k-points, cell with vacuum): 10 min on 32 vCPUs (AMD EPYC).", "r²SCAN+rVV10 relaxation in a fixed cell, 5 runs (cell with vacuum): from 77 s (58 atoms, 4 k-points, 6 steps) to 7.0 min (87 atoms, 12 k-points, 7 steps) on 16 vCPUs, summing to 17 min.", "r²SCAN+rVV10 single point with band energies, 2 runs: 14 s (29 atoms, 3×3×3 k-mesh, bands at 1 k-point) and 4.0 min (87 atoms, 9 k-points, bands at 14 k-points, cell with vacuum) on 16 vCPUs (AMD EPYC).", "HSE06 single point with band energies (29 atoms, 3×3×3 k-mesh, bands at 3 k-points): 2.0 min on 32 vCPUs (AMD EPYC).", "HSE06 single point, 2 runs (58 atoms, cell with vacuum): 3.7 min (4 k-points) and 10 min (6 k-points) on 16 vCPUs (AMD EPYC).", "Together these used 42 vCPU-hours.", "These runs were for 8 cuts of its faces together."]}}